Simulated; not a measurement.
{"formula": "VNiPd", "space_group": "Pmmn", "property": "relaxed structure and formation energy", "method": {"name": "r²SCAN", "program": "dft", "known_error": "On magnetic metals in our tests, it missed measured formation enthalpies by 0.08 eV per atom and volumes by 2% on average. Its competing phases and elements may have used any of our builds. Put on one zero, their energies agreed within 0.13 meV per atom in nine of ten, but about one magnetic run in fifty ended in another state."}, "notes": ["A learned potential took the relaxation's first steps, and DFT finished it. No distortion of lower symmetry was looked for, except any that an order of spins or orbitals brings, so the crystal may be unstable against one.", "The hull is built from a list of measured and predicted phases of these elements, in the same method. Most of those were relaxed by a learned potential and then loosely by DFT, which in a few left the potential's cell as it was.", "In our tests the cohesive energies of 22 transition metals missed by 0.4 eV per atom on average, and a compound carries its elements' errors in proportion.", "The states at the Fermi level are averaged over about 0.1 eV.", "The formation energy is relative to bcc V, ferromagnetic fcc Ni and fcc Pd (ferromagnetic in r²SCAN, unlike the real metal; the moments lower that metal by about 10 meV per Pd atom).", "Our list of phases has no other structure of this formula, so none was compared."], "caution": "Some of these results are doubtful; see the notes after them.", "values": {"formation_energy_eV_per_atom": -0.232, "energy_above_hull_meV_per_atom": 37, "cohesive_energy_eV_per_atom": 4.71, "band_gap_eV": 0.0, "states_at_fermi_level_per_eV_per_atom": 0.68, "unenhanced_sommerfeld_coefficient_mJ_per_K2_per_mol_of_atoms": 1.61, "density_g_per_cm3": 9.36, "volume_Å3_per_atom": 12.78, "magnetic_order": "antiferromagnetic", "kind_of_order_is_decided_in_this_method": true, "net_moment_μB_per_formula_unit": 0.0, "dimensions_of_bonding": 3, "is_polar": false, "nearest_neighbours_Å": {"V–Ni": 2.4, "V–Pd": 2.61}, "neighbours": {"V": "5 Ni (1 at 2.40 and 4 at 2.54 Å), 5 Pd (4 at 2.61 and 1 at 3.05 Å) and 2 V at 2.70 Å [cuboctahedron]", "Ni": "5 V (1 at 2.40 and 4 at 2.54 Å), 6 Ni (4 at 2.51 and 2 at 2.70 Å) and 1 Pd at 2.62 Å [cuboctahedron]", "Pd": "5 V (4 at 2.61 and 1 at 3.05 Å), 1 Ni at 2.62 Å and 6 Pd (2 at 2.70 and 4 at 2.78 Å) [cuboctahedron]"}, "lowest_mixture_of_other_formulas": [{"formula": "VNi2", "space_group": "Immm", "share_of_atoms": 0.5, "formation_energy_eV_per_atom": -0.226, "structure_is_from": "the Materials Project"}, {"formula": "VPd2", "space_group": "Immm", "share_of_atoms": 0.5, "formation_energy_eV_per_atom": -0.314, "structure_is_from": "the Materials Project"}], "energy_above_that_mixture_meV_per_atom": 37}, "structure": {"origin_choice": 2, "cell": {"a": 2.697, "b": 3.523, "c": 8.069}, "sites": [["V", "2a", 0.25, 0.25, 0.2257], ["Ni", "2a", 0.25, 0.25, 0.9278], ["Pd", "2a", 0.25, 0.25, 0.6036]], "relaxed_in": "r²SCAN", "before_relaxation": {"source": "a calculated one from the Open Quantum Materials Database", "space_group": "Pmmn", "origin_choice": 2, "cell": {"a": 2.675, "b": 3.6, "c": 8.069}, "sites": [["V", "2a", 0.25, 0.25, 0.2271], ["Ni", "2a", 0.25, 0.25, 0.9282], ["Pd", "2a", 0.25, 0.25, 0.6034]]}}, "notes_on_the_results": {"notes": ["Only some starts reach its moments, and DFT often gives such a metal moments that the real one lacks, so this one's may not be real.", "In its magnetic order, a distortion shifts atoms by up to 0.01 Å, which is averaged out in the structure that is given."]}, "run_times": {"relaxation_and_ground_state": ["The learned potential PET-OMat, first guess at the structure, which DFT may not use (6 atoms): 9 s on 4 vCPUs (AMD EPYC).", "r²SCAN single point, 18 runs: from 8 s (6 atoms, 420 k-points, light settings) to 97 s (6 atoms, 1,120 k-points, spin-polarised) on 4 vCPUs (Intel Xeon), summing to 7.6 min.", "r²SCAN single point, 10 runs (spin-polarised): from 20 s (12 atoms, 210 k-points, light settings) to 2.4 min (24 atoms, 384 k-points) on 16 vCPUs, summing to 8.1 min.", "r²SCAN relaxation (6 atoms, 504 k-points, 6 steps): 23 s on 4 vCPUs (Intel Xeon).", "r²SCAN relaxation, 5 runs (spin-polarised): from 13 s (6 atoms, 480 k-points, 6 steps) to 3.2 min (24 atoms, 384 k-points, 5 steps) on 16 vCPUs, summing to 6.5 min.", "r²SCAN single point with band energies, 2 runs (24 atoms, 384 k-points, bands at 162 k-points, spin-polarised): 3.1 to 4.2 min each on 16 vCPUs (Intel Xeon).", "Together these used 6.4 vCPU-hours."]}}